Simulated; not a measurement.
{"series": "Wet etching by H₃PO₄, with no further water molecules: Si–NHSiH₃, with NH₂ or OH on the centre", "what_changes": "the number of OH groups on the centre", "about": "These values are gathered from the members' own records, and the series may have further members that aren't given here. A pair of members is compared in the methods that have both. The methods disagree on it if two put it in opposite orders, each by more than any stated margin, and it's otherwise too close to tell if one is within that margin. Signs are counted likewise. A percentage is null where the mean size is within the margin. Agreement between methods doesn't show that they're right.", "quantities": [{"quantity": "the free-energy barrier at 25 °C, in kJ/mol, as the largest rise from the separate reactants, their complex or an intermediate", "methods_and_checks": ["Each cluster is a free molecule, whose name gives the bond that breaks after a dash, or as atoms 1 and 2 of its SMILES, and one step's rate isn't a film's etch rate. The functionals' values are def2-TZVPD single points by PySCF 2.15.1, in SMD water unless another continuum is named, on B3LYP-D4's structures, which a learned potential proposed, and with B3LYP-D4's vibrations. Any CCSD(T) is Psi4 1.11's DLPNO, with MP2's correction to the basis limit and ωB97M-V's solvation. The separate reactants are the cluster alone, and the etchant with its waters, each at 1 mol/L but for water, which is pure. Every method's barrier is along the path whose top is the lowest found by ωB97M-V, though it may start from a minimum beside that path, and every method's highest free energy is on that same path, which needn't be the lowest by the other methods. These calculations missed their check against measurements. ωB97M-V's barriers are 13 kJ/mol (17%) off on average for molecules in water, and order 49 of 53 clearly different pairs rightly, but its differences are about as far off as the measured ones are large. Against films' etch rates it's 27 kJ/mol (30%) off for Si, Ge and their compounds, and 44 (54%) too low for metals' oxides. It orders only 24 of 35 clear pairs of films rightly, and wrongly makes nitride faster than silica in dilute HF, and Ge slower than Si in H₂O₂."]}, {"quantity": "the path's highest free energy above the separate reactants at 25 °C, in kJ/mol", "methods_and_checks": ["Each cluster is a free molecule, whose name gives the bond that breaks after a dash, or as atoms 1 and 2 of its SMILES, and one step's rate isn't a film's etch rate. The functionals' values are def2-TZVPD single points by PySCF 2.15.1, in SMD water unless another continuum is named, on B3LYP-D4's structures, which a learned potential proposed, and with B3LYP-D4's vibrations. Any CCSD(T) is Psi4 1.11's DLPNO, with MP2's correction to the basis limit and ωB97M-V's solvation. The separate reactants are the cluster alone, and the etchant with its waters, each at 1 mol/L but for water, which is pure. Every method's barrier is along the path whose top is the lowest found by ωB97M-V, though it may start from a minimum beside that path, and every method's highest free energy is on that same path, which needn't be the lowest by the other methods. These calculations missed their check against measurements. ωB97M-V's barriers are 13 kJ/mol (17%) off on average for molecules in water, and order 49 of 53 clearly different pairs rightly, but its differences are about as far off as the measured ones are large. Against films' etch rates it's 27 kJ/mol (30%) off for Si, Ge and their compounds, and 44 (54%) too low for metals' oxides. It orders only 24 of 35 clear pairs of films rightly, and wrongly makes nitride faster than silica in dilute HF, and Ge slower than Si in H₂O₂."], "members": [{"member": "Si(NH₂)₂(OH)–NHSiH₃", "ωB97M-V": -6.1, "PBE0-D3(BJ)": -11.1, "r²SCAN-D4": -12.1, "LC-ωPBE-D3(BJ)": -11.2, "CCSD(T)": -1.7, "ωB97M-V in C-PCM": 5.4}, {"member": "Si(OH)₃–NHSiH₃", "ωB97M-V": 31.1, "PBE0-D3(BJ)": 26.3, "r²SCAN-D4": 24.5, "LC-ωPBE-D3(BJ)": 28.6, "CCSD(T)": 34.8, "ωB97M-V in C-PCM": 34.6}], "agreement": {"margin": 4.0, "all methods": {"on_each_member's_sign": {"agree": 1, "disagree": 1}, "on_each_pair's_order": {"agree": 1, "disagree": 0}}, "PBE0-D3(BJ) against ωB97M-V": {"on_each_member's_sign": {"agree": 2, "disagree": 0}, "on_each_pair's_order": {"agree": 1, "disagree": 0}, "mean_difference": -4.9, "mean_absolute_difference_as_percent_of_the_mean_size": 26.3, "mean_absolute_difference_in_changes_between_members_as_percent_of_their_mean_size": 0.5}, "r²SCAN-D4 against ωB97M-V": {"on_each_member's_sign": {"agree": 2, "disagree": 0}, "on_each_pair's_order": {"agree": 1, "disagree": 0}, "mean_difference": -6.3, "mean_absolute_difference_as_percent_of_the_mean_size": 33.9, "mean_absolute_difference_in_changes_between_members_as_percent_of_their_mean_size": 1.6}, "LC-ωPBE-D3(BJ) against ωB97M-V": {"on_each_member's_sign": {"agree": 2, "disagree": 0}, "on_each_pair's_order": {"agree": 1, "disagree": 0}, "mean_difference": -3.8, "mean_absolute_difference_as_percent_of_the_mean_size": 20.4, "mean_absolute_difference_in_changes_between_members_as_percent_of_their_mean_size": 7.0}, "CCSD(T) against ωB97M-V": {"on_each_member's_sign": {"agree": 1, "disagree": 0, "too_close_to_tell": 1}, "on_each_pair's_order": {"agree": 1, "disagree": 0}, "mean_difference": 4.05, "mean_absolute_difference_as_percent_of_the_mean_size": 21.8, "mean_absolute_difference_in_changes_between_members_as_percent_of_their_mean_size": 1.9}, "ωB97M-V in C-PCM against ωB97M-V": {"on_each_member's_sign": {"agree": 1, "disagree": 1}, "on_each_pair's_order": {"agree": 1, "disagree": 0}, "mean_difference": 7.5, "mean_absolute_difference_as_percent_of_the_mean_size": 40.3, "mean_absolute_difference_in_changes_between_members_as_percent_of_their_mean_size": 21.5}}}, {"quantity": "the free energy of the whole reaction with the neutral reagent, between separate molecules with no explicit water at 25 °C, in kJ/mol", "methods_and_checks": ["Each cluster is a free molecule, whose name gives the bond that breaks after a dash, or as atoms 1 and 2 of its SMILES, and one step's rate isn't a film's etch rate. The functionals' values are def2-TZVPD single points by PySCF 2.15.1, in SMD water unless another continuum is named, on B3LYP-D4's structures, which a learned potential proposed, and with B3LYP-D4's vibrations. Any CCSD(T) is Psi4 1.11's DLPNO, with MP2's correction to the basis limit and ωB97M-V's solvation. The separate reactants are the cluster alone, and the etchant with its waters, each at 1 mol/L but for water, which is pure.", "Against eight measured equilibria, ωB97M-V's net reactions are 28 kJ/mol (109%) too favourable for the four in which HF replaces a borate's OH, and 6 (47%) off on average for the rest."], "members": [{"member": "Si(NH₂)₂(OH)–NHSiH₃", "note": "The form of N[Si](N)(O)OP(=O)(O)O that is used has NH₃(Si) and O(P) in place of the named form's NH₂(Si) and OH(P), since none was found that is clearly lower by ωB97M-V.", "ωB97M-V": -62.8, "PBE0-D3(BJ)": -65.2, "r²SCAN-D4": -69.1, "LC-ωPBE-D3(BJ)": -65.9, "CCSD(T)": -62.4, "ωB97M-V in C-PCM": -55.9}, {"member": "Si(OH)₃–NHSiH₃", "ωB97M-V": -30.0, "PBE0-D3(BJ)": -28.2, "r²SCAN-D4": -32.0, "LC-ωPBE-D3(BJ)": -28.0, "CCSD(T)": -30.6, "ωB97M-V in C-PCM": -35.9}], "agreement": {"margin": 4.0, "all methods": {"on_each_member's_sign": {"agree": 2, "disagree": 0}, "on_each_pair's_order": {"agree": 1, "disagree": 0}}, "PBE0-D3(BJ) against ωB97M-V": {"on_each_member's_sign": {"agree": 2, "disagree": 0}, "on_each_pair's_order": {"agree": 1, "disagree": 0}, "mean_difference": -0.3, "mean_absolute_difference_as_percent_of_the_mean_size": 4.5, "mean_absolute_difference_in_changes_between_members_as_percent_of_their_mean_size": 12.8}, "r²SCAN-D4 against ωB97M-V": {"on_each_member's_sign": {"agree": 2, "disagree": 0}, "on_each_pair's_order": {"agree": 1, "disagree": 0}, "mean_difference": -4.15, "mean_absolute_difference_as_percent_of_the_mean_size": 8.9, "mean_absolute_difference_in_changes_between_members_as_percent_of_their_mean_size": 13.1}, "LC-ωPBE-D3(BJ) against ωB97M-V": {"on_each_member's_sign": {"agree": 2, "disagree": 0}, "on_each_pair's_order": {"agree": 1, "disagree": 0}, "mean_difference": -0.55, "mean_absolute_difference_as_percent_of_the_mean_size": 5.5, "mean_absolute_difference_in_changes_between_members_as_percent_of_their_mean_size": 15.5}, "CCSD(T) against ωB97M-V": {"on_each_member's_sign": {"agree": 2, "disagree": 0}, "on_each_pair's_order": {"agree": 1, "disagree": 0}, "mean_difference": -0.1, "mean_absolute_difference_as_percent_of_the_mean_size": 1.1, "mean_absolute_difference_in_changes_between_members_as_percent_of_their_mean_size": 3.0}, "ωB97M-V in C-PCM against ωB97M-V": {"on_each_member's_sign": {"agree": 2, "disagree": 0}, "on_each_pair's_order": {"agree": 1, "disagree": 0}, "mean_difference": 0.5, "mean_absolute_difference_as_percent_of_the_mean_size": 13.8, "mean_absolute_difference_in_changes_between_members_as_percent_of_their_mean_size": 39.0}}}]}